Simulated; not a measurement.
{"film": "amorphous InGaZnO₄ of low density (5.53 g/cm³)", "defect": "an oxygen vacancy", "method": "Plane-wave PAW DFT in VASP 6.6.1, with the potentials In_d, Ga_d_GW, Zn, O and H, at 450 eV, in a periodic amorphous cell of about 72 metal atoms, made self-consistent at the one k-point (¼, ¼, ¼). Each run begins with a rough one in PBEsol, which in a charged cell gives a BRMIX warning, as it starts from neutral atoms. Every run is a single point at a structure that r²SCAN relaxed in our DFT code, in a cell that a learned potential had quenched. A defect's structure is a minimum from a search about one site. It needn't be the lowest there, nor its charge the stable one. The cell has one defect for about 100 O, and a uniform background cancels any charge. Its O are matched to the perfect film's by the least movement, which also names any vacant site, and a distance from the defect is from the nearest of that site and its H. The O K edge is the absorption of X-rays by one O's 1s electron, in the dipole approximation, as the mean of three polarisations. The cell is made self-consistent, without spin, with a whole 1s electron or half of one taken from that O and from the cell, in the meta-GGA r²SCAN or LAK. With that density held, the empty levels are found at four special k-points. A line's energy is its level, plus the cost in total energy of the whole hole in the same functional, plus one constant for each method, which puts crystalline ZnO's highest peak at 537.6 eV, the median of seven published spectra, which span 1.1 eV. Lines are Gaussians, 1 eV wide at half height, and there are no vibrations or excitations of a second electron. Everything is for 528 to 548 eV. The edge is where the cross-section first reaches 0.25 Mb, the mean energy is weighted by it, and a peak is a maximum that stands out by 3% of the highest. An initial-state shift is the depth of r²SCAN's 1s level with no hole, less the mean in the perfect cell. For that, the levels of the half of the atoms that lie furthest from the defect are aligned with the perfect cell's. The O is the hydroxyl's, or at a vacancy the one within 4 Å whose level the vacancy changes most, up or down. It's compared with the O at the same site of the perfect film. A film's spectrum would be the mean over all its O. In, Ga and Zn count as bonded to O within 2.65, 2.35 and 2.5 Å, and to H within 2.45, 2.2 and 2.25, and H to O within 1.3.", "film's_making": "The film is modelled by 8 cubic, periodic and stoichiometric cells of 168 atoms, with no surface and no hydrogen of their own. A learned potential cooled each from a melt, at 10 K/ps from 1,900 to 700 K, in a swollen box that it then released, which left it less dense, with wider voids. r²SCAN relaxed the cells to zero pressure, though a cube keeps a shear stress of about 1 GPa, and aged them: it put a vacancy (neutral, and +2) or a proton at each O, or a hydride beside each metal atom, relaxed, undid that and relaxed again, and kept any form that was over 0.04 eV lower with no O–O or metal–metal bond. A wider search can still find lower ones. A sputtered or ALD film isn't made so, and its structure may differ.", "known_errors": "At three sites in r²SCAN with a whole hole, a 3×3×3 mesh in place of the four k-points changed the cross-section by 1% on average, and moved the edge and peaks by at most 0.1 eV, though a faint peak can come or go. No larger cell was tried, and no second code has repeated a spectrum.", "lab_check": "Six measured peaks of crystalline β-Ga₂O₃, In₂O₃ and Mg(OH)₂ were compared with our nearest ones. On the scale that we had fixed beforehand, from the highest peaks of ZnO and MgO, r²SCAN's with a whole hole were 1.0 eV off on average, or 30% of the peaks' spacing, which misses our bar of 15%. That matched different peaks of MgO, so after seeing the spectra we set the scale here on ZnO alone. On it the miss is 0.5 eV (15%) with a whole hole in either functional, which is no fresh test. Half a hole does as well on the oxides, but gives no separate first peak in the hydroxide. The heights weren't checked, and we found no measured spectrum of a film like these or of a defect.", "series": "O K edges: oxygen vacancies in amorphous InGaZnO₄ of low density (5.53 g/cm³)", "cell": {"name": "cell 3, site 84", "atoms_with_no_defect": "In24 Ga24 Zn24 O96", "side_Å": 13.13, "film's_density_g/cm³": 5.53}, "charge": "0", "metals_about_the_vacant_site_in_the_perfect_film": "In3Ga", "atoms_within_4_Å_of_the_defect_or_described_below,_by_their_numbers_in_this_cell,_xyz_in_Å": "the vacant site: 0.00 0.00 0.00; In 13: 0.06 -0.31 1.51; Ga 38: -1.80 0.13 -0.25; O 139: 1.77 1.26 1.07; In 15: 1.47 1.82 -1.03; In 1: 1.90 -1.81 -0.60; O 160: 1.10 -2.06 1.36; O 125: 2.32 -0.06 -1.58; O 144: 0.15 -2.23 -1.76; O 106: -2.00 -0.09 -2.15; O 79: -2.47 1.85 -0.56; O 152: -1.64 -0.68 2.69; Ga 24: 0.62 2.50 1.97; O 72: 0.51 3.33 0.16; Ga 37: -0.99 -1.40 -2.98; O 98: 0.40 2.02 -2.80; O 143: -3.42 -0.54 0.38; O 133: 0.38 1.09 3.29; O 77: -1.28 2.72 2.06; O 145: 3.69 -0.99 0.82", "about_this_form": ["The film doesn't go back once this defect is undone, so its changes include a lasting rearrangement."], "O": "atom 143", "is": "the most changed O within 4 Å", "neighbours_(and_how_many_O_each_metal_has)": "Ga at 1.83 Å (4 O), Ga at 1.87 Å (3 O), Zn at 1.90 Å (4 O)", "from_the_defect_Å": 3.48, "in_the_perfect_film": "Ga at 1.84 Å (4 O), Ga at 1.84 Å (4 O), Zn at 1.93 Å (4 O)", "moved_from_there_Å": 0.09, "initial-state_shift_in_r²SCAN_eV": -0.17, "of_which_the_change_from_the_perfect_film_eV": -0.33, "absorption_in_the_perfect_film": {"cross-section_in_Mb_at_every_0.5_eV_from_528_eV": {"r²SCAN, whole hole": "0.00 0.00 0.00 0.00 0.00 0.00 0.01 0.03 0.11 0.26 0.46 0.67 0.86 1.02 1.08 1.07 1.02 0.90 0.77 0.73 0.78 0.80 0.69 0.55 0.45 0.43 0.46 0.51 0.53 0.47 0.40 0.38 0.40 0.41 0.43 0.45 0.43 0.39 0.35 0.34 0.34", "r²SCAN, half a hole": "0.00 0.00 0.00 0.00 0.00 0.00 0.02 0.06 0.12 0.21 0.32 0.45 0.60 0.77 1.04 1.26 1.16 1.04 0.95 0.93 0.98 1.00 0.92 0.73 0.60 0.58 0.59 0.64 0.65 0.58 0.52 0.50 0.49 0.50 0.53 0.54 0.51 0.45 0.42 0.41 0.39", "LAK, whole hole": "0.00 0.00 0.00 0.00 0.00 0.00 0.01 0.05 0.15 0.30 0.49 0.68 0.84 0.99 1.04 1.07 1.04 0.86 0.72 0.73 0.76 0.73 0.63 0.51 0.42 0.42 0.45 0.50 0.51 0.46 0.39 0.37 0.38 0.39 0.41 0.43 0.42 0.38 0.33 0.34 0.34"}, "peaks_in_eV_(and_Mb)": {"r²SCAN, whole hole": "535.0 (1.08), 538.3 (0.81), 541.9 (0.53), 545.6 (0.45)", "r²SCAN, half a hole": "535.5 (1.26), 538.5 (1.00), 541.8 (0.66), 545.3 (0.54)", "LAK, whole hole": "535.6 (1.08), 538.1 (0.76), 541.8 (0.52), 545.7 (0.43)"}, "edge_eV": {"r²SCAN, whole hole": 532.48, "r²SCAN, half a hole": 532.7, "LAK, whole hole": 532.35}, "mean_energy_eV": {"r²SCAN, whole hole": 538.89, "r²SCAN, half a hole": 539.34, "LAK, whole hole": 538.82}}, "absorption_with_the_defect": {"cross-section_in_Mb_at_every_0.5_eV_from_528_eV": {"r²SCAN, whole hole": "0.00 0.00 0.00 0.00 0.00 0.01 0.02 0.07 0.15 0.26 0.39 0.54 0.64 0.67 0.77 0.95 1.05 1.02 0.99 1.07 1.05 0.94 0.81 0.64 0.51 0.44 0.41 0.39 0.40 0.40 0.41 0.42 0.44 0.42 0.39 0.38 0.40 0.40 0.39 0.39 0.38", "r²SCAN, half a hole": "0.00 0.00 0.00 0.00 0.01 0.02 0.06 0.11 0.18 0.25 0.35 0.42 0.46 0.52 0.70 0.86 0.97 1.01 1.11 1.22 1.22 1.21 1.08 0.91 0.76 0.65 0.57 0.54 0.53 0.51 0.50 0.52 0.52 0.49 0.47 0.47 0.48 0.48 0.47 0.45 0.44", "LAK, whole hole": "0.00 0.00 0.00 0.00 0.00 0.01 0.03 0.08 0.17 0.28 0.41 0.53 0.61 0.66 0.79 0.97 1.07 1.00 0.98 1.02 0.97 0.86 0.73 0.59 0.49 0.43 0.40 0.39 0.39 0.39 0.39 0.41 0.43 0.41 0.38 0.37 0.38 0.38 0.39 0.39 0.37"}, "peaks_in_eV_(and_Mb)": {"r²SCAN, whole hole": "536.1 (1.05), 537.7 (1.08), 544.0 (0.44)", "r²SCAN, half a hole": "537.6 (1.22)", "LAK, whole hole": "536.0 (1.07), 537.5 (1.02), 544.0 (0.43)"}, "edge_eV": {"r²SCAN, whole hole": 532.47, "r²SCAN, half a hole": 532.48, "LAK, whole hole": 532.36}, "mean_energy_eV": {"r²SCAN, whole hole": 539.03, "r²SCAN, half a hole": 539.46, "LAK, whole hole": 538.98}}, "change_from_the_perfect_film_eV": {"edge": {"r²SCAN, whole hole": -0.01, "r²SCAN, half a hole": -0.22, "LAK, whole hole": 0.02}, "mean energy": {"r²SCAN, whole hole": 0.14, "r²SCAN, half a hole": 0.12, "LAK, whole hole": 0.16}}, "run_times": ["r²SCAN ground state, with core levels and field gradients, in VASP, 2 runs (167 to 168 atoms): 896 to 902 s each on 16 vCPUs (AMD EPYC).", "r²SCAN single point with a core hole, and its absorption at that density, in VASP, 2 runs (167 to 168 atoms): 2,054 to 2,131 s each on 16 vCPUs (Intel Xeon).", "r²SCAN single point with half a core hole, and its absorption at that density, in VASP, 2 runs (167 to 168 atoms): 1,985 to 2,080 s each on 16 vCPUs (AMD EPYC).", "LAK single point with a core hole, and its absorption at that density, in VASP, 2 runs (167 to 168 atoms): 2,746 to 2,858 s each on 16 vCPUs (AMD EPYC).", "LAK ground state, with core levels and field gradients, in VASP, 2 runs (167 to 168 atoms): 662 to 1,071 s each on 16 vCPUs (AMD EPYC)."]}